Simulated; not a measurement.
{"material": "Two layers of GaSe-type Ga₂SeTe (Se–Ga–Ga–Te from the bottom), antiparallel", "series": ["One layer on GaSe-type Ga₂SeTe (Se–Ga–Ga–Te from the bottom), antiparallel, on a common lattice: the upper layer changes", "GaSe-type Ga₂SeTe (Se–Ga–Ga–Te from the bottom) on one layer, antiparallel, on a common lattice: the lower layer changes"], "method": "Plane-wave PAW DFT in VASP, with static nuclei and a dipole correction, for a free-standing stack. It's relaxed in r²SCAN+rVV10 at 480 eV and 12×12 k-points, and again in each of rev-vdW-DF2, optB86b-vdW and LDA, on that method's own lattice. The lattice is the lone layer's. HSE06-D3(BJ) gives single points on the r²SCAN+rVV10 structures, at 350 eV and 6×6 k-points. Levels are generalised Kohn–Sham ones, on the mesh and the lines of symmetry, or for HSE06 on its mesh and at the main method's edges and valleys. Spin–orbit coupling is left out unless it's named, and starts with spin were tried in r²SCAN+rVV10. Each layer's type of structure is assumed, and it may never have been made in that form. The whole upper layer is shifted along the cell's long diagonal, and at each shift only its mean place in the plane is held. Each stacking keeps its symmetry, which in the hollows is threefold. Barriers and stresses are read from a Fourier series through those energies and slopes. Real bilayers switch by moving their walls, so the barrier gives no coercive field. The FFT grids are set by hand, so that compared runs share them, and VASP warns wherever one is under its accurate size.", "definitions": "In the eclipsed stacking the facing anions lie over each other, and the hollow ones are a third and two thirds of the cell's long diagonal from it. A stacking's letters are its planes' sites from the bottom, with capitals for the anions and a space between layers. Two layers are parallel if the sites run the same way from the first plane of each to its second. The binding energy is against the layers alone on the same lattice, per area of one interface, and a spacing is between the facing planes of atoms. The potential's step is the electrostatic potential in the vacuum above less that below, and so is positive where the dipole points up. An electron's vacuum level is that much higher below than above. The polarisation is the dipole per area, which is ε₀ times the step. The moved electrons are those that cross the middle of a gap as the layers are put together.", "known_errors": ["Against measurements, r²SCAN+rVV10's mean absolute error, as a share of their mean, is 16% for the steps of BN's and four dichalcogenides' parallel stacks of 2 to 6 layers (chiefly Wang et al., arXiv:2108.07659, and Cao et al., arXiv:2407.20303; 14 values, mostly too low; 18% in changes between like cases, with 13 of 16 the right way; mark met); 2.8% for a BN bilayer's steps up to 1.7 GPa (arXiv:2609.30491; 5 values, mostly too high; 13% in changes between like cases, with 10 of 10 the right way; mark met); 6% for the splittings at K between the layers of WSe₂ (2 values; 36% in changes between like cases, with 1 of 1 the right way; mark met); 7% for bilayers' shear modes (10 values, mostly too low; 29% in changes between like cases, with 4 of 4 the right way; mark met); 6% for their breathing modes (7 values, mostly too low; 48% in changes between like cases, with 5 of 5 the right way; mark met); 51% for a shear wall's width in WS₂ (Weston et al., arXiv:1911.12664, who don't define it; 1 value, too high; mark missed); 0.3% for hexagonal layers' lattice constants, against their bulk crystals' (11 values, mostly too high; 2.2% in changes between like cases, with 53 of 53 the right way; mark met); 1.6% for the distances between layers' middles, against their bulk crystals' (13 values, mostly too high; 3.4% in changes between like cases, with 67 of 67 the right way; mark met). The marks are our own, and were set beforehand.", "Barriers and binding energies weren't checked against measurements. In an early sample of these bilayers, the bridge's energy differs from the RPA's by 6% (40 cases, and 30% at worst) in r²SCAN+rVV10, and by 77% (40 cases, mostly above, and 124% at worst) in HSE06-D3(BJ). Neither the RPA nor HSE06-D3(BJ) has its own spacings, on which that energy depends steeply.", "The LDA has no long-range dispersion. Its binding energies in an early sample of bilayers differ from r²SCAN+rVV10's by 34% (144 cases, mostly below, and 50% at worst).", "In an early sample, Quantum ESPRESSO differs from VASP by 7% (47 cases, mostly below, and at worst −9.9 against +1.9 mV) in the step, and 11% (56 cases, mostly below, and 18% at worst) in the bridge's energy. Each such percentage is the sum of the differences' sizes over the sum of the values'. A later case can differ by more than the sample's worst.", "A Janus layer's own step differs between the codes through Quantum ESPRESSO's potentials, which were made for PBE. In one MoSSe layer its step is 11% under VASP's with PseudoDojo's and 5% over with SG15's, while harder potentials move VASP's by under 2%.", "Band edges and gaps weren't checked against measurements. These methods' gaps, HSE06's included, are usually under a free layer's quasiparticle gap."], "layers_from_the_bottom": [{"layer": "GaSe-type Ga₂SeTe (Se–Ga–Ga–Te from the bottom)", "structure": "of GaSe's type", "r²SCAN+rVV10": {"own_lattice_constant_A": 3.914, "strain_percent": 0.0, "size_of_its_own_step_V": 0.357}}], "symmetry": "The two hollow stackings aren't related by symmetry, so they can differ in energy, and their dipoles needn't be opposite.", "lattice_constant_A": {"r²SCAN+rVV10": 3.914, "rev-vdW-DF2": 3.945, "optB86b-vdW": 3.935, "LDA": 3.865}, "binding_energy_in_the_lower_hollow_meV_per_A2": {"r²SCAN+rVV10": 14.82, "LDA": 9.73}, "stackings": {"first hollow": {"sites": "AbbA BaaB", "spacing_A": {"r²SCAN+rVV10": 3.451, "rev-vdW-DF2": 3.354, "optB86b-vdW": 3.348, "LDA": 3.231}, "potential's_step_mV": {"r²SCAN+rVV10": 686.2, "rev-vdW-DF2": 675.1, "optB86b-vdW": 666.4, "LDA": 594.6, "HSE06-D3(BJ)": 660.4}, "upward_force_left_on_the_upper_layer_eV_per_A_per_cell": {"HSE06-D3(BJ)": -0.1}, "electrons_moved_up_1e12_per_cm2": {"r²SCAN+rVV10": [0.95]}, "shear_mode_of_rigid_layers_per_cm": {"r²SCAN+rVV10": 11.9, "optB86b-vdW": 12.0, "LDA": 12.8}, "breathing_mode_of_rigid_layers_per_cm": {"r²SCAN+rVV10": 23.1, "rev-vdW-DF2": 23.5, "optB86b-vdW": 23.7, "LDA": 24.6}, "gap_eV": {"r²SCAN+rVV10": 1.342, "rev-vdW-DF2": 0.815, "rev-vdW-DF2 with spin–orbit coupling": 0.534, "optB86b-vdW": 0.853, "LDA": 0.895, "HSE06": 1.707}, "valence_and_conduction_edges_against_the_vacuum_above_eV": {"r²SCAN+rVV10": [-5.033, -3.691], "rev-vdW-DF2": [-4.981, -4.167], "rev-vdW-DF2 with spin–orbit coupling": [-4.677, -4.142], "optB86b-vdW": [-4.926, -4.072], "LDA": [-4.932, -4.037], "HSE06": [-5.255, -3.548]}, "their_places": {"r²SCAN+rVV10": ["Γ, with 100% and 0% on the layers from the bottom", "Γ, with 18% and 82% on the layers from the bottom"], "rev-vdW-DF2 with spin–orbit coupling": ["Γ, with 100% and 0% on the layers from the bottom", "Γ, with 24% and 76% on the layers from the bottom"], "HSE06": ["Γ, with 100% and 0% on the layers from the bottom", "Γ, with 20% and 80% on the layers from the bottom"]}}, "second hollow": {"sites": "AbbA CbbC", "energy_over_the_first_hollow_meV_per_cell": {"r²SCAN+rVV10": 1.21, "LDA": -2.63, "HSE06-D3(BJ)": -6.96}, "spacing_A": {"r²SCAN+rVV10": 3.401, "rev-vdW-DF2": 3.258, "optB86b-vdW": 3.261, "LDA": 3.131}, "potential's_step_mV": {"r²SCAN+rVV10": 669.3, "rev-vdW-DF2": 644.9, "optB86b-vdW": 637.8, "LDA": 556.4, "HSE06-D3(BJ)": 652.6}, "upward_force_left_on_the_upper_layer_eV_per_A_per_cell": {"HSE06-D3(BJ)": -0.102}, "electrons_moved_up_1e12_per_cm2": {"r²SCAN+rVV10": [1.54]}, "shear_mode_of_rigid_layers_per_cm": {"r²SCAN+rVV10": 12.5, "optB86b-vdW": 13.9, "LDA": 15.0}, "breathing_mode_of_rigid_layers_per_cm": {"r²SCAN+rVV10": 21.6, "rev-vdW-DF2": 22.1, "optB86b-vdW": 22.2, "LDA": 22.3}, "gap_eV": {"r²SCAN+rVV10": 1.358, "rev-vdW-DF2": 0.846, "rev-vdW-DF2 with spin–orbit coupling": 0.57, "optB86b-vdW": 0.887, "LDA": 0.94, "HSE06": 1.721}, "valence_and_conduction_edges_against_the_vacuum_above_eV": {"r²SCAN+rVV10": [-5.055, -3.696], "rev-vdW-DF2": [-5.022, -4.176], "rev-vdW-DF2 with spin–orbit coupling": [-4.721, -4.151], "optB86b-vdW": [-4.967, -4.081], "LDA": [-4.983, -4.043], "HSE06": [-5.269, -3.548]}, "their_places": {"r²SCAN+rVV10": ["Γ, with 100% and 0% on the layers from the bottom", "Γ, with 17% and 83% on the layers from the bottom"], "rev-vdW-DF2 with spin–orbit coupling": ["Γ, with 100% and 0% on the layers from the bottom", "Γ, with 24% and 76% on the layers from the bottom"], "HSE06": ["Γ, with 100% and 0% on the layers from the bottom", "Γ, with 19% and 81% on the layers from the bottom"]}}, "bridge": {"sites": "midway between the hollows", "energy_over_the_first_hollow_meV_per_cell": {"r²SCAN+rVV10": 15.98, "LDA": 16.44, "HSE06-D3(BJ)": 21.97}, "spacing_A": {"r²SCAN+rVV10": 3.551, "LDA": 3.337}, "potential's_step_mV": {"r²SCAN+rVV10": 687.1, "LDA": 591.0, "HSE06-D3(BJ)": 665.4}, "upward_force_left_on_the_upper_layer_eV_per_A_per_cell": {"HSE06-D3(BJ)": -0.097}}, "eclipsed": {"sites": "AbbA AccA", "energy_over_the_first_hollow_meV_per_cell": {"r²SCAN+rVV10": 74.25, "LDA": 67.64, "HSE06-D3(BJ)": 121.61}, "spacing_A": {"r²SCAN+rVV10": 4.136, "rev-vdW-DF2": 4.026, "optB86b-vdW": 4.012, "LDA": 3.986}, "potential's_step_mV": {"r²SCAN+rVV10": 715.3, "rev-vdW-DF2": 719.0, "optB86b-vdW": 709.4, "LDA": 635.0, "HSE06-D3(BJ)": 692.7}, "upward_force_left_on_the_upper_layer_eV_per_A_per_cell": {"HSE06-D3(BJ)": -0.084}}}, "sliding_between_the_hollows": {"change_in_the_step_from_the_first_to_the_second_mV": {"r²SCAN+rVV10": -16.9, "rev-vdW-DF2": -30.3, "optB86b-vdW": -28.6, "LDA": -38.2, "HSE06-D3(BJ)": -7.8}, "half_the_change_in_polarisation_pC_per_m": {"r²SCAN+rVV10": 0.075, "rev-vdW-DF2": 0.134, "optB86b-vdW": 0.127, "LDA": 0.169, "HSE06-D3(BJ)": 0.035}, "methods_agree_on_that_change's_sign": "yes", "methods_agree_on_the_lower_hollow": "no", "barrier_from_the_lower_hollow_meV_per_cell": {"r²SCAN+rVV10": 16.04, "LDA": 19.1}, "barrier_from_the_lower_hollow_meV_per_A2": {"r²SCAN+rVV10": 1.209, "LDA": 1.476}, "barrier_from_the_higher_hollow_meV_per_cell": {"r²SCAN+rVV10": 14.84, "LDA": 16.47}, "largest_shear_stress_out_of_the_lower_hollow_MPa": {"r²SCAN+rVV10": 243.0, "LDA": 355.0}}, "r²SCAN+rVV10_along_the_long_diagonal": {"shift_from_the_eclipsed_stacking_A": [0.0, 1.13, 2.26, 2.825, 3.39, 3.955, 4.52, 5.65], "energy_meV_per_cell": [74.25, 46.26, 0.0, 8.54, 15.98, 10.06, 1.21, 47.31], "spacing_A": [4.136, 3.822, 3.451, 3.51, 3.551, 3.489, 3.401, 3.825], "potential's_step_mV": [715.3, 704.8, 686.2, 688.4, 687.1, 678.1, 669.3, 702.2]}, "r²SCAN+rVV10_structure_in_the_first_hollow": {"cell_A": [[3.39, -1.9572, 0.0], [3.39, 1.9572, 0.0], [0.0, 0.0, 27.0]], "fractional_positions": {"Se": "0.0000 0.0000 0.2565; 0.3333 0.3333 0.5639", "Ga": "0.3333 0.3333 0.2969; 0.3333 0.3333 0.3868; 0.0000 0.0000 0.6043; 0.0000 0.0000 0.6943", "Te": "0.0000 0.0000 0.4361; 0.3333 0.3333 0.7435"}}, "run_times": ["r²SCAN+rVV10 relaxation in VASP, 3 runs (4 atoms): 151 to 810 s each on 8 vCPUs (AMD EPYC).", "r²SCAN+rVV10 relaxation in VASP, 3 runs (8 atoms): 754 to 975 s each on 16 vCPUs (AMD EPYC, Intel Xeon).", "r²SCAN+rVV10 relaxation in VASP, 6 runs (8 atoms): 631 to 1,465 s each on 32 vCPUs (AMD EPYC).", "r²SCAN+rVV10 single point and bands in VASP, 2 runs (8 atoms): 364 to 558 s each on 32 vCPUs (AMD EPYC, Intel Xeon).", "r²SCAN+rVV10 single points in VASP, 2 runs (8 atoms): 1,032 to 1,321 s each on 16 vCPUs (AMD EPYC).", "rev-vdW-DF2 relaxation in VASP, 5 runs (4 to 8 atoms): 83 to 527 s each on 8 vCPUs (AMD EPYC, Intel Xeon).", "rev-vdW-DF2 relaxation in VASP, 5 runs (8 atoms): 373 to 1,323 s each on 16 vCPUs (AMD EPYC).", "rev-vdW-DF2 single point and bands in VASP, 2 runs (8 atoms): 126 to 153 s each on 16 vCPUs (Intel Xeon).", "rev-vdW-DF2 single point and bands with spin–orbit coupling in VASP, 2 runs (8 atoms): 551 to 597 s each on 32 vCPUs (AMD EPYC, Intel Xeon).", "rev-vdW-DF2 single points in VASP, 2 runs (8 atoms): 777 to 798 s each on 8 vCPUs (AMD EPYC).", "optB86b-vdW relaxation in VASP, 5 runs (4 to 8 atoms): 72 to 628 s each on 8 vCPUs (AMD EPYC, Intel Xeon).", "optB86b-vdW relaxation in VASP, 5 runs (8 atoms): 293 to 706 s each on 16 vCPUs (AMD EPYC, Intel Xeon).", "optB86b-vdW single point and bands in VASP, 2 runs (8 atoms): 189 to 327 s each on 16 vCPUs (AMD EPYC, Intel Xeon).", "optB86b-vdW single points in VASP, 2 runs (8 atoms): 759 to 1,492 s each on 8 vCPUs (AMD EPYC, Intel Xeon).", "LDA relaxation in VASP, 5 runs (4 to 8 atoms): 62 to 299 s each on 8 vCPUs (AMD EPYC, Intel Xeon).", "LDA relaxation in VASP, 5 runs (8 atoms): 334 to 451 s each on 16 vCPUs (AMD EPYC).", "LDA single point and bands in VASP, 2 runs (8 atoms): 162 to 412 s each on 16 vCPUs (AMD EPYC).", "LDA single points in VASP, 2 runs (8 atoms): 500 to 565 s each on 8 vCPUs (AMD EPYC).", "HSE06-D3(BJ) single point in VASP, 4 runs (8 atoms): 342 to 1,297 s each on 32 vCPUs (AMD EPYC, Intel Xeon).", "r²SCAN+rVV10 single points with spin in VASP, 2 runs (8 atoms): 1,044 to 1,081 s each on 16 vCPUs (AMD EPYC, Intel Xeon).", "r²SCAN+rVV10 single points of the layers, together and alone, in VASP, 2 runs (8 atoms): 403 to 427 s each on 16 vCPUs (AMD EPYC)."]}